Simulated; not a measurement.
{"formula": "Sr3AlN3", "space_group": "P6_3/m", "property": "phonon spectrum", "method": {"name": "harmonic phonons by finite displacements in r²SCAN", "program": "The DFT code for the forces and phonopy 4.13 for the interpolation, with our own scripts for the force constants and sums", "known_error": "In our tests of r²SCAN on insulators without moments, the highest optical frequency at Γ, without any longitudinal shift, was typically 1.3% from the measured one (91 crystals) and the entropy at 298 K 1.2% (62), with nine in ten within about 6 and 4%, but one soft polar mode was 30% too low."}, "notes": ["The force constants are from frozen waves at 4 distinct wavevectors, on a superlattice that is at least 10 Å across.", "The LO–TO splitting is from Born charges and ε∞ found by perturbation theory with r²SCAN.", "The optical frequencies at Γ are without the shift of the longitudinal modes.", "The sums over the modes are given whether or not the crystal survives to each temperature, and leave out anharmonicity and thermal expansion.", "An instability between the calculated wavevectors could be missed, as could a weak one to a uniform strain.", "The Debye temperature is that of a Debye spectrum with the same mean frequency, and can lie far from the usual one, which rests on the sound waves.", "The dispersion's lines are in the reciprocal axes of the conventional cell, and run from Γ up to the wave that doubles the primitive cell. A point with * is interpolated, which is least sure for the lowest branches, and can make a real mode imaginary. At ζ = 0 the longitudinal modes have their shift for that direction."], "values": {"has_imaginary_modes": false, "highest_frequency_cm-1": 741, "optical_frequencies_at_gamma_cm-1": [100, 106, 106, 121, 121, 127, 133, 133, 135, 135, 143, 143, 158, 161, 174, 197, 234, 241, 241, 242, 242, 250, 250, 268, 268, 290, 318, 369, 399, 431, 431, 457, 457, 623, 629, 689, 689, 698, 698], "highest_longitudinal_frequency_at_gamma_cm-1": 741, "frequencies_at_zone_boundary_cm-1": {"M": [55, 75, 76, 77, 89, 103, 104, 117, 118, 118, 135, 141, 142, 146, 156, 156, 159, 168, 207, 215, 234, 247, 249, 255, 268, 273, 280, 285, 310, 318, 381, 390, 422, 443, 448, 466, 630, 633, 686, 691, 715, 736], "A": [82, 82, 82, 82, 103, 103, 103, 103, 122, 122, 139, 139, 155, 155, 158, 158, 158, 158, 249, 249, 249, 249, 270, 270, 295, 295, 295, 295, 308, 308, 429, 429, 453, 453, 453, 453, 626, 626, 688, 688, 688, 688], "L": [85, 85, 93, 93, 97, 97, 110, 110, 114, 114, 124, 124, 145, 145, 155, 155, 182, 182, 242, 242, 246, 246, 266, 266, 306, 306, 321, 321, 331, 331, 386, 386, 442, 442, 461, 461, 633, 633, 690, 690, 699, 699]}, "dispersion_cm-1": {"(ζ, 0, 0)": {"ζ = 0": [0, 0, 0, 100, 106, 106, 121, 121, 127, 133, 133, 135, 135, 143, 145, 158, 161, 174, 197, 234, 241, 241, 242, 242, 250, 268, 268, 290, 310, 318, 369, 399, 431, 457, 457, 469, 623, 629, 689, 689, 698, 741], "ζ = 1/4*": [36, 39, 60, 87, 105, 108, 110, 111, 116, 130, 138, 138, 141, 142, 153, 157, 160, 169, 201, 225, 237, 244, 247, 252, 259, 268, 271, 299, 300, 320, 374, 396, 426, 449, 452, 468, 626, 632, 687, 690, 706, 739], "ζ = 1/2": [55, 75, 76, 77, 89, 103, 104, 117, 118, 118, 135, 141, 142, 146, 156, 156, 159, 168, 207, 215, 234, 247, 249, 255, 268, 273, 280, 285, 310, 318, 381, 390, 422, 443, 448, 466, 630, 633, 686, 691, 715, 736]}, "(ζ, ζ, 0)": {"ζ = 0": [0, 0, 0, 100, 106, 106, 121, 121, 127, 133, 133, 135, 135, 143, 145, 158, 161, 174, 197, 234, 241, 241, 242, 242, 250, 268, 268, 290, 310, 318, 369, 399, 431, 457, 457, 469, 623, 629, 689, 689, 698, 741], "ζ = 1/3*": [68, 68, 84, 84, 84, 86, 111, 115, 115, 123, 138, 138, 144, 144, 149, 156, 164, 164, 212, 212, 230, 258, 258, 265, 269, 271, 271, 278, 315, 315, 386, 386, 417, 437, 460, 460, 632, 632, 683, 705, 705, 736], "ζ = 1/2": [55, 75, 76, 77, 89, 103, 104, 117, 118, 118, 135, 141, 142, 146, 156, 156, 159, 168, 207, 215, 234, 247, 249, 255, 268, 273, 280, 285, 310, 318, 381, 390, 422, 443, 448, 466, 630, 633, 686, 691, 715, 736]}, "(0, 0, ζ)": {"ζ = 0": [0, 0, 0, 100, 106, 106, 121, 121, 127, 133, 133, 135, 135, 143, 143, 158, 161, 174, 234, 241, 241, 242, 242, 250, 250, 268, 268, 287, 290, 318, 399, 431, 431, 438, 457, 457, 623, 629, 689, 689, 698, 698], "ζ = 1/4*": [45, 45, 84, 98, 98, 106, 109, 109, 118, 118, 130, 150, 150, 153, 153, 153, 154, 172, 245, 245, 247, 250, 250, 268, 268, 284, 285, 285, 296, 316, 410, 438, 439, 439, 456, 456, 624, 629, 687, 687, 694, 694], "ζ = 1/2": [82, 82, 82, 82, 103, 103, 103, 103, 122, 122, 139, 139, 155, 155, 158, 158, 158, 158, 249, 249, 249, 249, 270, 270, 295, 295, 295, 295, 308, 308, 429, 429, 453, 453, 453, 453, 626, 626, 688, 688, 688, 688]}}, "density_of_states": {"bin_width_cm-1": 40, "percent_of_modes": [0, 5, 17, 17, 4, 4, 13, 10, 1, 4, 3, 7, 0, 0, 0, 5, 0, 8, 1]}, "mean_frequency_cm-1": 287, "mean_frequency_by_element_cm-1": {"Sr": 133, "Al": 405, "N": 403}, "debye_temperature_of_the_mean_frequency_K": 551, "widest_gap_cm-1": 154, "branch_groups": [{"branches": 18, "range_cm-1": [0, 186], "kinetic_energy_percent": {"Sr": 92}}, {"branches": 12, "range_cm-1": [197, 334], "kinetic_energy_percent": {"N": 68, "Al": 21, "Sr": 12}}, {"branches": 6, "range_cm-1": [369, 469], "kinetic_energy_percent": {"N": 81, "Al": 18}}, {"branches": 2, "range_cm-1": [623, 634], "kinetic_energy_percent": {"N": 99}}, {"branches": 4, "range_cm-1": [683, 741], "kinetic_energy_percent": {"N": 54, "Al": 45}}], "zero_point_energy_meV_per_atom": 53.5, "vibrational_free_energy_meV_per_atom": {"50 K": 53, "100 K": 51, "200 K": 38, "298 K": 16, "600 K": -89, "1000 K": -285}, "vibrational_entropy_J_per_K_mol_atoms": {"50 K": 2.1, "100 K": 7.4, "200 K": 17.4, "298 K": 25.0, "600 K": 40.7, "1000 K": 53.0}, "isochoric_heat_capacity_J_per_K_mol_atoms": {"50 K": 4.7, "100 K": 10.9, "200 K": 17.6, "298 K": 20.6, "600 K": 23.6, "1000 K": 24.4}, "isochoric_specific_heat_at_298_K_J_per_g_K": 0.435, "mean_on_site_force_constant_N_per_m": {"Sr": 107, "Al": 330, "N": 157}, "rms_displacement_along_one_axis_at_298_K_Å": {"Sr": 0.088, "Al": 0.079, "N": 0.092}, "rms_displacement_along_one_axis_at_0_K_Å": {"Sr": 0.041, "Al": 0.047, "N": 0.061}, "rms_displacement_by_axis_at_298_K_Å": {"Sr": {"c": 0.085, "perpendicular to c": 0.089}, "Al": {"c": 0.078, "perpendicular to c": 0.08}, "N": {"c": 0.098, "perpendicular to c": 0.09}}}, "structure": {"cell": {"a": 7.603, "c": 5.37}, "sites": [["Sr", "6h", 0.359, 0.0733, 0.25], ["Al", "2c", "1/3", "2/3", 0.25], ["N", "6h", 0.1061, 0.6951, 0.25]], "relaxed_in": "r²SCAN", "starting_structure": "a calculated one from the Materials Project"}, "ground_state": {"method": "r²SCAN", "program": "dft", "energy_above_hull_meV_per_atom": 49, "magnetic_order": "none"}, "notes_on_the_results": {"notes": ["The zone's boundary is listed only where a wave doubles the cell. The softest mode there has 85% of its kinetic energy on Sr, and moves the atoms mostly perpendicular to c. Sr moves furthest.", "The remaining notes are on the crystal's structure and ground state.", "Another structure of this formula, one built by analogy with a form of Ca₃AlN₃, in space group P2_1/c, lies 35 meV per atom below the crystal.", "At its size, the gap in r²SCAN is typically 20 to 40% too narrow, by our tests, and can be under half the real one."]}, "run_times": {"this_property": ["r²SCAN single point (14 atoms, 288 k-points): 24 s on 4 vCPUs (Intel Xeon).", "r²SCAN single point, 39 runs: from 24 s (14 atoms, 288 k-points) to 2.7 min (28 atoms, 144 k-points) on 16 vCPUs, summing to 48 min.", "r²SCAN DFPT permittivity and Born charges with their ground state (14 atoms, 96 k-points, 324-point k-mesh for the density and further k-points of its own for the field's response): 44 s on 16 vCPUs (Intel Xeon).", "phonopy, phonon spectrum and thermal properties from given force constants (14 atoms): 4 s on 4 vCPUs (AMD EPYC).", "phonopy, phonon density of states from given force constants (14 atoms): 3 s on 4 vCPUs (AMD EPYC).", "phonopy, phonon dispersion from given force constants (14 atoms): 2 s on 4 vCPUs (AMD EPYC).", "Together these used 13 vCPU-hours."]}}